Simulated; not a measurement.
{"formula": "LiTbCu2P2", "space_group": "P-3m1", "property": "electron–phonon coupling and superconductivity", "method": {"name": "Harmonic phonons and their coupling to the electrons by linear response in r²SCAN, without spin–orbit coupling, and then the isotropic Eliashberg equations, with an assumed μ* of 0.13, the conventional value (arXiv:cond-mat/9604124), which we take at the phonons' root mean square energy", "program": "our DFT code", "known_error": "In our tests on 39 superconductors it gave 0.3 to 5.5 times the measured transition temperature, and typically 1.3 times, on 20 its λ was typically 1.5 times the value inferred from experiment, and a few metals that hardly superconduct, or don't, got transitions of up to 12 K, but no crystal in those tests has 4f moments."}, "notes": ["The mesh of phonons stands for a supercell 12 Å wide. The electrons' smearing of 0.4 eV, with which the phonons were calculated, can hide a weak charge-density wave. For the sums over the Fermi surface, the phonons and their coupling were interpolated onto a much denser mesh.", "With an eighth of the points on the mesh for the Fermi surface, λ comes out within 1%. The full mesh's density of states is within 3% of the converged one. The phonons' own mesh wasn't refined. At q = (0.5, 0, 0) and q = (0.5, 0, 0.5) in the reciprocal axes of the cell that is given, where a distortion would double the primitive cell, the phonons are merely interpolated, so an instability there could be missed.", "The 4f moments of Tb, which would break the pairs and could remove any transition, are left out.", "A transition temperature of zero means that none was found down to 0.1 K.", "The remaining notes are on the crystal's structure and ground state.", "Tb is calculated as trivalent, with its 4f electrons held in the core, so their moment and levels are left out. Its PAW file is pslibrary's, regenerated with an added f projector that was set by agreement with VASP."], "values": {"electron_phonon_coupling_lambda": 0.12, "lambda_by_the_element_that_moves": {"Li": 0.0, "Tb": 0.02, "Cu": 0.06, "P": 0.04}, "three_lowest_branches_share_of_lambda_percent": 27, "most_strongly_coupled_share_of_the_zone_that_gives_half_of_lambda_percent": 11, "superconducting_temperature_without_4f_moments_K": 0.0, "superconducting_temperature_at_other_mu_star_without_4f_moments_K": {"0.10": 0, "0.16": 0}, "superconducting_temperature_anisotropic_without_4f_moments_K": 0.0, "sommerfeld_coefficient_with_phonon_enhancement_mJ_per_K2_per_mol_of_formula_units": 0.87, "states_of_both_spins_at_fermi_level_per_eV_per_atom": 0.05, "plasma_energy_eV": 2.0, "root_mean_square_fermi_speed_1e6_m_per_s": 0.64, "coupling_weighted_logarithmic_mean_phonon_energy_meV": 16, "coupling_weighted_root_mean_square_phonon_energy_meV": 22, "lambda_times_mean_square_phonon_energy_meV2": 61, "phonon_energy_below_which_half_of_lambda_lies_meV": 15, "highest_phonon_energy_meV": 48}, "structure": {"cell": {"a": 3.966, "c": 6.604}, "sites": [["Li", "1a", 0, 0, 0], ["Tb", "1b", 0, 0, 0.5], ["Cu", "2d", "1/3", "2/3", 0.1696], ["P", "2d", "1/3", "2/3", 0.7641]], "relaxed_in": "r²SCAN", "starting_structure": "a calculated one from the Materials Project"}, "ground_state": {"method": "r²SCAN", "program": "our DFT code", "energy_above_hull_meV_per_atom": 0, "magnetic_order_without_4f_moments": "none"}, "run_times": {"this_property": ["Our DFT code, r²SCAN single point, 2 runs (6 atoms): 6 s (144 k-points) and 11 s (1,176 k-points) on 4 vCPUs (AMD EPYC).", "Our DFT code, r²SCAN relaxation (6 atoms, 450 k-points, 4 steps): 12 s on 4 vCPUs (AMD EPYC).", "Our DFT code, r²SCAN DFPT electron–phonon coupling with its ground state, Boltzmann resistivity and Eliashberg equations (6 atoms, 486 k-points, 18-point q-mesh, 9,216-point fine k- and q-mesh): 17 min on 60 vCPUs (Intel Xeon).", "Together these used 17 vCPU-hours."]}}